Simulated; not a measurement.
{"material": "amorphous Al₅₉Si₃₄La₇ oxide", "family": "silicate, aluminate and oxynitride glasses", "design": {"Al": 59, "Mg": 0, "Sr": 0, "La": 7, "Y": 0, "Sc": 0, "Ta": 0, "Ti": 0, "nitrogen": 0}, "nominal_atomic_percent": {"Al": 22.1, "Si": 12.73, "La": 2.62, "O": 62.55}, "method": "A learned potential (a NEP fitted to r²SCAN) cooled 16 melts of about 400 atoms from 3540 K at 7 K/ps in LAMMPS. Anions were kept from pairing in the melts, and any percentage of N in the name is of the anions. The densities and neighbours are the potential's, at 300 K, over the 16 that stayed amorphous. The mean coordination counts the anions around a cation, which lie within 2.4 Å of Al, 3.2 Å of La and 2.1 Å of Si. The neighbours are counted in the same way. The rest are means over small cells, which the potential quenched faster. r²SCAN in the DFT code relaxed the atoms without spin, in a cell whose volume the potential had set, and HSE06 was run on the result. A gap lies between a cell's highest filled and lowest empty levels at Γ, so tail and defect states count. The formation energy is from the elements' crystals and O₂ and N₂ molecules, with no correction. The quench is many orders of magnitude faster than any real melt's, and the glass has no hydrogen or pores, so a deposited film may be denser or lighter. This composition may crystallise or unmix when it is really melted.", "check_against_measurements": {"summary": "This method's density was compared with 56 measurements on bulk silicate, aluminate and oxynitride glasses, of which 23 were new after the potential's last refit. It was 4% low on average and 11% low at worst, in the only glass with Ta, and a change between two glasses was off by 3.7% (root mean square). Only one glass had Ti, and every one with nitrogen also had Mg, Sr, Sc, Y or La. The number density is the same quantity over the known mean mass, so it has the same errors. No deposited film was compared, and nor was any gap, formation energy or coordination number.", "properties": {"density": {"bar": "met", "least_change_taken_as_resolved": "8%"}, "number density": {"bar": "met", "least_change_taken_as_resolved": "8%"}}}, "density_g_per_cm3": {"mean": 2.946, "standard_error": 0.015}, "atoms_per_nm3": {"mean": 76.507, "standard_error": 0.364}, "mean_coordination": {"mean": 4.43, "standard_error": 0.01}, "formation_energy_ev_per_atom": {"mean": -3.091, "standard_error": 0.004}, "r2scan_gap_ev": {"mean": 4.411, "standard_error": 0.094}, "hse06_gap_ev": {"mean": 5.62, "standard_error": 0.067}, "each_glass_density_g_per_cm3": [2.922, 2.926, 2.936, 2.955, 2.861, 3.001, 2.954, 2.877, 2.881, 2.896, 2.87, 2.99, 3.057, 2.992, 3.044, 2.97], "neighbours": {"Al": {"O": {"number": 4.319, "distance_angstrom": 1.811}}, "La": {"O": {"number": 7.411, "distance_angstrom": 2.613}}, "Si": {"O": {"number": 4.007, "distance_angstrom": 1.632}}}, "small_cells": {"asked": 6, "relaxed": 6, "with_hse06": 6, "whose_relaxation_ended_early": 0, "with_crystalline_order": 0}, "run_times": ["a learned potential's quench at 7 K/ps in LAMMPS, 4 melts to a run, 4 runs (398 to 403 atoms): 3,246 to 4,123 s each on 4 vCPUs (AMD EPYC).", "a learned potential's quench of 6 small cells in LAMMPS (80 atoms): 194 s on 4 vCPUs (AMD EPYC).", "r²SCAN relaxation, 6 runs (80 to 83 atoms): 24 to 47 s each on 16 vCPUs (Intel Xeon).", "r²SCAN single point, 6 runs (80 to 83 atoms): 7 to 12 s each on 16 vCPUs (Intel Xeon).", "HSE06 single point, 6 runs (80 to 83 atoms): 16 to 21 s each on 16 vCPUs (Intel Xeon)."]}